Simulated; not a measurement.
{"formula": "Mn6AlSi", "space_group": "P4/mmm", "property": "electric field gradients and quadrupole couplings", "method": {"name": "r²SCAN", "program": "dft", "known_error": "In our tests on 74 crystals, none a known magnet or with a U, 83 quadrupole couplings lay typically 10% from the measured ones, but small ones can be far off, and in four salts with nearly degenerate d orbitals Fe's Mössbauer splittings were mostly 1.6 to 3 times too large."}, "notes": ["The gradients are for atoms at rest. Vzz is the tensor's principal value of largest size. A coupling is the size of eQVzz/h, for the isotope's tabulated quadrupole moment Q (Stone, IAEA, INDC(NDS)-0833, 2021). A site's number counts its element's sites in the structure's order.", "The gradients are those of the magnetic state, whose order, uneven filling of the orbitals or slight distortion can give a site a gradient or an asymmetry that the structure's symmetry forbids. Where it makes a site's atoms differ, the largest is given. An NQR line leaves out the hyperfine field of that order, which would split it.", "The remaining notes are on the crystal's structure and ground state.", "r²SCAN can give a metal moments that are too large, or that the real one lacks, and can choose the wrong order.", "r²SCAN's large moments on Mn made several metals' volumes over 5% too large in our tests."], "caution": "Some of these results are doubtful; see the notes after them.", "structure": {"cell": {"a": 3.698, "c": 7.65}, "sites": [["Mn", "1a", 0, 0, 0], ["Mn", "1b", 0, 0, 0.5], ["Mn", "4i", 0, 0.5, 0.2557], ["Al", "1c", 0.5, 0.5, 0], ["Si", "1d", 0.5, 0.5, 0.5]], "relaxed_in": "r²SCAN", "starting_structure": "a guess, made by putting other elements into another crystal's structure, and relaxing or resizing it with learned potentials"}, "values": {"sites": {"Mn1": {"Vzz_1e21_V_per_m2": 5.62, "asymmetry": 0.48, "isotope": "55Mn", "quadrupole_coupling_size_MHz": 44.8, "highest_NQR_line_MHz": 12.9}, "Mn2": {"Vzz_1e21_V_per_m2": 5.42, "asymmetry": 0.9, "isotope": "55Mn", "quadrupole_coupling_size_MHz": 43.2, "highest_NQR_line_MHz": 11.6}, "Mn3": {"Vzz_1e21_V_per_m2": -2.86, "asymmetry": 0.16, "isotope": "55Mn", "quadrupole_coupling_size_MHz": 22.8, "highest_NQR_line_MHz": 6.82}, "Al": {"Vzz_1e21_V_per_m2": -0.61, "asymmetry": 0.13, "Vzz_axis": "at right angles to c", "isotope": "27Al", "quadrupole_coupling_size_MHz": 2.17, "highest_NQR_line_MHz": 0.65}, "Si": {"Vzz_1e21_V_per_m2": 0.68, "asymmetry": 0.42}}}, "ground_state": {"method": "r²SCAN", "program": "dft", "energy_above_hull_meV_per_atom": 48, "magnetic_order": "ferrimagnetic", "kind_of_order_is_decided_in_this_method": false}, "notes_on_the_results": {"notes": ["By Löwdin's projections, Al's p orbital along the axis of Vzz holds 0.93 electrons, and the two across it 0.94 each on average. These counts move charge from anions to cations, so they compare only between sites with like neighbours, and to about 0.03 electron. In our tests an imbalance of under 0.2 electron followed the gradient poorly.", "At Mn1, Mn2, Mn3 and Si, a coarser mesh of k-points may change the gradient by up to a quarter, or by 0.04 × 10²¹ V/m² where it is small.", "Where the asymmetry is near 1, Vzz's sign and axis say little.", "The remaining notes are on the crystal's structure and ground state.", "The magnetic order is undecided, since the lowest states are too close to rank with confidence.", "In its magnetic order, a distortion shifts atoms by up to 0.02 Å, which is averaged out in the structure that is given."]}, "run_times": {"this_property": ["r²SCAN single point with electric field gradients, 2 runs (8 atoms, spin-polarised): 56 s (1,728 k-points) and 82 s (3,808 k-points) on 16 vCPUs (AMD EPYC).", "r²SCAN single point (8 atoms, 784 k-points, spin-polarised): 33 s on 16 vCPUs (AMD EPYC).", "Together these used 46 vCPU-minutes."]}}